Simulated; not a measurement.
{"formula": "Cu3Al", "space_group": "Pmmn", "property": "shifts of the vibrations at Γ with pressure", "method": {"name": "harmonic modes at Γ, from force constants by perturbation theory in r²SCAN, in cells with 2% less and more volume, with the shape and atoms relaxed", "program": "The DFT code, with our own scripts for the modes and their slopes", "known_error": "In our only test on a metal, Sb, the slope was nearly twice the measured one, while in 14 insulators without moments, half of 62 measured slopes, all under 10 cm⁻¹ per GPa, were met within 0.4."}, "notes": ["A Grüneisen parameter is −d ln ν/d ln V, and a slope is that times the frequency over the bulk modulus, both at zero pressure and 0 K.", "In our tests, two codes' Grüneisen parameters differed by up to 0.15 for lines above 170 cm⁻¹, and mostly by up to 0.4 for those from 90 to 150, and none under 90 was compared. For a line near 90 cm⁻¹ that pressure softens fast, they were −5.9 and −4.4.", "The k-points can move a metal's low modes far: in our tests a denser mesh raised one by half in one metal, and made a large imaginary one real in another."], "caution": "Some of these results are doubtful; see the notes after them.", "values": {"highest_mode_slope_cm-1_per_GPa": 4.0, "highest_mode_gruneisen_parameter": 1.94, "least_gruneisen_parameter_of_modes_from_50_cm-1": 1.5, "modes": [{"frequency_cm-1": 114, "symmetry": "B3g", "allowed_in": "Raman", "gruneisen_parameter": 1.6, "slope_cm-1_per_GPa": 1.2, "kinetic_energy_and_motion": "Cu 99%"}, {"frequency_cm-1": 127, "symmetry": "Ag", "allowed_in": "Raman", "gruneisen_parameter": 1.5, "slope_cm-1_per_GPa": 1.3, "kinetic_energy_and_motion": "Cu 97%"}, {"frequency_cm-1": 132, "symmetry": "B3g", "allowed_in": "Raman", "gruneisen_parameter": 1.7, "slope_cm-1_per_GPa": 1.5, "kinetic_energy_and_motion": "Cu 81%, Al 19%"}, {"frequency_cm-1": 136, "symmetry": "Au", "allowed_in": "neither Raman nor infrared", "gruneisen_parameter": 2.0, "slope_cm-1_per_GPa": 1.8, "kinetic_energy_and_motion": "Cu 100%"}, {"frequency_cm-1": 139, "symmetry": "B2g", "allowed_in": "Raman", "gruneisen_parameter": 1.9, "slope_cm-1_per_GPa": 1.8, "kinetic_energy_and_motion": "Cu 100%"}, {"frequency_cm-1": 145, "symmetry": "B2u", "allowed_in": "infrared", "gruneisen_parameter": 2.2, "slope_cm-1_per_GPa": 2.1, "kinetic_energy_and_motion": "Cu 100%"}, {"frequency_cm-1": 173, "symmetry": "B2g", "allowed_in": "Raman", "gruneisen_parameter": 2.06, "slope_cm-1_per_GPa": 2.4, "kinetic_energy_and_motion": "Cu 71%, Al 29%"}, {"frequency_cm-1": 174, "symmetry": "B3g", "allowed_in": "Raman", "gruneisen_parameter": 2.22, "slope_cm-1_per_GPa": 2.5, "kinetic_energy_and_motion": "Cu 100%"}, {"frequency_cm-1": 177, "symmetry": "Ag", "allowed_in": "Raman", "gruneisen_parameter": 2.18, "slope_cm-1_per_GPa": 2.5, "kinetic_energy_and_motion": "Cu 78%, Al 22%"}, {"frequency_cm-1": 180, "symmetry": "B2u", "allowed_in": "infrared", "gruneisen_parameter": 2.12, "slope_cm-1_per_GPa": 2.5, "kinetic_energy_and_motion": "Cu 97%"}, {"frequency_cm-1": 188, "symmetry": "B1u", "allowed_in": "infrared", "gruneisen_parameter": 2.35, "slope_cm-1_per_GPa": 2.9, "kinetic_energy_and_motion": "Cu 93%"}, {"frequency_cm-1": 191, "symmetry": "B3u", "allowed_in": "infrared", "gruneisen_parameter": 2.29, "slope_cm-1_per_GPa": 2.9, "kinetic_energy_and_motion": "Cu 100%"}, {"frequency_cm-1": 196, "symmetry": "B1g", "allowed_in": "Raman", "gruneisen_parameter": 2.26, "slope_cm-1_per_GPa": 2.9, "kinetic_energy_and_motion": "Cu 100%"}, {"frequency_cm-1": 208, "symmetry": "Ag", "allowed_in": "Raman", "gruneisen_parameter": 2.32, "slope_cm-1_per_GPa": 3.2, "kinetic_energy_and_motion": "Cu 100%"}, {"frequency_cm-1": 219, "symmetry": "B1u", "allowed_in": "infrared", "gruneisen_parameter": 2.31, "slope_cm-1_per_GPa": 3.3, "kinetic_energy_and_motion": "Cu 100%"}, {"frequency_cm-1": 291, "symmetry": "B1u", "allowed_in": "infrared", "gruneisen_parameter": 2.01, "slope_cm-1_per_GPa": 3.9, "kinetic_energy_and_motion": "Al 80%, Cu 20%"}, {"frequency_cm-1": 294, "symmetry": "B3u", "allowed_in": "infrared", "gruneisen_parameter": 1.86, "slope_cm-1_per_GPa": 3.6, "kinetic_energy_and_motion": "Al 88%"}, {"frequency_cm-1": 297, "symmetry": "Ag", "allowed_in": "Raman", "gruneisen_parameter": 2.04, "slope_cm-1_per_GPa": 4.0, "kinetic_energy_and_motion": "Al 74%, Cu 26%"}, {"frequency_cm-1": 299, "symmetry": "B2u", "allowed_in": "infrared", "gruneisen_parameter": 1.87, "slope_cm-1_per_GPa": 3.7, "kinetic_energy_and_motion": "Al 85%, Cu 15%"}, {"frequency_cm-1": 304, "symmetry": "B3g", "allowed_in": "Raman", "gruneisen_parameter": 1.95, "slope_cm-1_per_GPa": 3.9, "kinetic_energy_and_motion": "Al 80%, Cu 20%"}, {"frequency_cm-1": 317, "symmetry": "B2g", "allowed_in": "Raman", "gruneisen_parameter": 1.94, "slope_cm-1_per_GPa": 4.0, "kinetic_energy_and_motion": "Al 70%, Cu 30%"}], "bulk_modulus_GPa": 152, "percent_change_of_axes_for_1_percent_of_volume": {"a": 0.32, "b": 0.33, "c": 0.35}}, "structure": {"origin_choice": 2, "cell": {"a": 4.189, "b": 5.119, "c": 4.492}, "sites": [["Cu", "2a", 0.25, 0.25, 0.1661], ["Cu", "4e", 0.25, 0.0009, 0.6627], ["Al", "2b", 0.25, 0.75, 0.1632]], "relaxed_in": "r²SCAN", "starting_structure": "a calculated one from the Materials Project"}, "ground_state": {"method": "r²SCAN", "program": "dft", "energy_above_hull_meV_per_atom": 0, "magnetic_order": "none"}, "notes_on_the_results": {"notes": ["If it's really a metal, free electrons largely hide the infrared lines.", "A separate calculation of its harmonic spectrum, by frozen waves, found no imaginary mode at its own wavevectors."]}, "run_times": {"this_property": ["r²SCAN relaxation in a fixed cell, 8 runs (8 atoms, 896 k-points): from 10 s (2 steps) to 20 s (4 steps) on 16 vCPUs (AMD EPYC), summing to 1.9 min.", "r²SCAN DFPT Γ-point phonons with their ground state, 3 runs (8 atoms, 896 k-points): 8.3 to 8.8 min each on 16 vCPUs (AMD EPYC), summing to 26 min.", "Together these used 7.4 vCPU-hours."]}}